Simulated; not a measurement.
{"subject": "Diffusion of one Ga adatom on Si(100)-(2×1), with one H on each dimer atom", "series": ["Adatoms on Si(100)-(2×1), with one H on each dimer atom, in which the adatom changes"], "substrate": "The cell has H₂₄Si₅₆ and one adatom, in 10.87 × 10.87 Å at 90°, and is 25.8 Å high. The slab was cut from the bulk crystal, with 7 atomic layers and an H-capped back. The lowest 2 layers and their H are held. Its lattice constants are r²SCAN+rVV10's. This is the flat monohydride, whereas a wafer that was last cleaned in HF is rougher and richer in H. The clean slab was relaxed in each semilocal method, also from one random shake, which found nothing lower by over 0.02 eV.", "method": {"r²SCAN+rVV10": "Plane-wave PAW in the DFT code, with a cutoff of 510 eV (the middle of a smooth one), 2 × 2 k-points shifted off Γ, Gaussian smearing of 0.01 eV extrapolated to zero, and a dipole correction. Spin is collinear, with a free moment. Each site and saddle is converged to 0.03 eV/Å on DFT's own forces, and each saddle's DFT curvature along its path is negative or nearly zero, unless a doubt says otherwise. Forces had an SCF tolerance of 1e-6 eV an atom, which is looser than the default. Each energy had the default, and the program's search for lower electronic states.", "rev-vdW-DF2": "Converged in the same way in the same cell, with a cutoff of 510 eV. r²SCAN+rVV10's points didn't give its barriers, so it had a search of its own, from those paths.", "PBEsol": "Converged in the same way in the same cell, with a cutoff of 510 eV. r²SCAN+rVV10's points didn't give its barriers, so it had a search of its own, from those paths.", "HSE06+D3(BJ)": "Single points on r²SCAN+rVV10's structures, at 510 eV, with the search for lower electronic states. D3 has its published weights, under which its coefficients can jump along a path, so the barriers are HSE06's without it. Only each route's highest saddle was repeated.", "search": "The learned potential PET-MAD-S v1.6.0, corrected to this case's 81 r²SCAN+rVV10 points, proposed the structures. From 15 unlike places it found 3 sites and traced 4 paths between sites. Exchange with the surface's atoms isn't covered. Every energy here is DFT's, but which sites a saddle joins, and the stability of each point in other directions, rest on that corrected potential. Two uncorrected potentials also relaxed starts on and between the surface's caps. DFT tried 4 proposals of theirs, which gave no site under the lowest until then. Routes that stop at a minimum beneath the surface weren't sought.", "left_out": "The energies have no zero-point or thermal part, and no spin–orbit coupling. The cell is neutral, and the surface has no defects but those named."}, "known_errors": ["Against 87 measured barriers on flat faces, mostly of metals, r²SCAN+rVV10's median error is 26% (0.08 eV), more often too high than too low, which misses our mark of 20%. Between cases that share an adatom or a substrate and differ by over 0.1 eV, it has the right order in 169 of 186 pairs, with a mean error of 47% of the mean difference. The measurements have errors too, and those of different laboratories sometimes differ severalfold. Only 9 of them aren't on metals (Ge(001), Si(001), TiO2(110), graphene), and there the median error is 31% (0.09 eV), or 26% in PBEsol.", "Against 26 measured adsorption energies of metal atoms, nearly all on metals, r²SCAN+rVV10's median error is 26% (0.53 eV; always guessing the measured median gives 15%), and it binds too strongly in 21. That misses our mark of 10%.", "A harder search from other starts, begun on another potential, was made for 19 random cases of this sort (4 slower ones, on the less symmetric faces above all, had not ended, and may do worse). It changed 1 of 18 barriers by over 0.03 eV (+0.12 eV), and 3 more had a value in only one of the searches. Rearranged structures are only met by chance, and it met one over 0.1 eV below the usual search's lowest in 4 of those cases. In one its lowest site was 0.1 eV (3%) lower.", "Thicker or wider slabs of this sort weren't tried with an adatom."], "meanings": "An adsorption energy is from the clean slab and the free atom, and is negative where the atom binds. A barrier for hopping is the highest saddle on the lowest route that was found from the adatom's lowest site to a copy of it, less that site's energy. A structure counts as rearranged, and not as a site, if an atom of the slab has left its place, or if the adatom lies over 2 Å below where it would touch the slab from above (by covalent radii). Hydrogen isn't counted in that height, and at a site the hydrogens may have turned, and one may have left its atom, by up to 4.2 Å.", "doubts": ["Some of these results are doubtful; see the notes after them."], "energies_eV": {"barrier for hopping, in the easiest direction": {"r²SCAN+rVV10": 0.125, "rev-vdW-DF2": 0.121, "PBEsol": 0.026, "HSE06": 0.111}, "barrier for hopping, in any other direction": {"r²SCAN+rVV10": 0.268, "rev-vdW-DF2": 0.271, "PBEsol": 0.374, "HSE06": 0.173}, "adsorption energy": {"r²SCAN+rVV10": -1.134, "rev-vdW-DF2": -1.133, "PBEsol": -1.546, "HSE06+D3(BJ)": -1.192}, "adsorption energy in a structure with a surface bond to H opened": {"r²SCAN+rVV10": -0.922, "rev-vdW-DF2": -0.7, "PBEsol": -0.987}}, "agreement_between_methods": ["The barrier for hopping spans 0.099 eV among these 4 methods, or 103% of their mean size.", "The adsorption energy spans 0.413 eV among these 4 methods, or 33% of their mean size.", "The adsorption energy in a structure with a surface bond to H opened spans 0.287 eV among these 3 methods, or 33% of their mean size.", "They agree on the sign of each energy that more than one of them gives."], "rates_per_second": {"about": "At 25, 100, 250 and 400 °C, for crossing one copy of that saddle from the site that its barrier counts from, by transition-state theory with no tunnelling or recrossing. Every method takes r²SCAN+rVV10's prefactors, which treat the adatom alone, on a held slab, as a quantum harmonic oscillator. The prefactors haven't been checked against measurements, and an error of 0.1 eV in a barrier changes a rate 49-fold at 25 °C and 5.6-fold at 400 °C.", "hopping, in the easiest direction": {"prefactor": "1.8e12, 1.8e12, 1.8e12, 1.8e12 (from vibrations of 1.3, 2.5 and 2.9 THz at the site, and 1.8 and 2.8 THz across the saddle)", "note": "The barrier is under 3 kT from 25 °C in PBEsol, and from 250 °C in r²SCAN+rVV10, rev-vdW-DF2 and HSE06. The motion is then no longer by separate hops, and the rate is only a scale.", "r²SCAN+rVV10": "1.4e10, 3.8e10, 1.1e11, 2.1e11", "rev-vdW-DF2": "1.7e10, 4.3e10, 1.3e11, 2.3e11", "PBEsol": "6.7e11, 8.2e11, 1.0e12, 1.2e12", "HSE06": "2.4e10, 5.8e10, 1.6e11, 2.7e11", "fastest_over_slowest": "47, 22, 9, 5.5"}, "hopping, in any other direction": {"prefactor": "1.5e12, 1.5e12, 1.5e12, 1.5e12 (from vibrations of 1.3, 2.5 and 2.9 THz at the site, and 2.3 and 2.6 THz across the saddle)", "note": "The barrier is under 3 kT from 400 °C in HSE06. The motion is then no longer by separate hops, and the rate is only a scale.", "r²SCAN+rVV10": "4.4e7, 3.6e8, 3.9e9, 1.5e10", "rev-vdW-DF2": "3.9e7, 3.3e8, 3.7e9, 1.4e10", "PBEsol": "7.2e5, 1.3e7, 3.7e8, 2.4e9", "HSE06": "1.8e9, 6.9e9, 3.2e10, 7.6e10", "fastest_over_slowest": "2.5e3, 5.2e2, 86, 32"}}, "routes_in_r²SCAN+rVV10": {"barrier for hopping, in the easiest direction": "The route runs along the dimer rows. On the corrected potential the route has 3 moves, of 0.9, 1.0 and 2.0 Å, and advances by (2.7, 2.7) Å.", "barrier for hopping, in any other direction": "The route runs across the dimer rows. On the corrected potential the route has 4 moves, of 0.9, 4.0, 4.0 and 0.9 Å, and advances by (-5.4, 5.4) Å."}, "sites_and_saddles_in_r²SCAN+rVV10": {"lowest site": {"nearest_neighbours_A": "2 H at 2.70, 1 Si at 2.74, 1 Si at 2.75, 1 Si at 2.93, 1 Si at 2.94, 1 Si at 2.99", "height_over_the_clean_slab's_outermost_atom_A": -1.0, "most_displaced_atom_of_the_slab": "H, by 0.18 Å", "adatom's_Bader_charge_e": 0.25, "adatom's_Hirshfeld_moment_muB": 0.31, "cell's_moment_muB": 1.0, "highest_filled_and_lowest_empty_level_at_the_sampled_k_points_from_the_vacuum_eV": {"r²SCAN+rVV10": [-3.83, -3.57], "HSE06+D3(BJ)": [-3.81, -3.38]}, "atoms_around_the_adatom_A": "Ga 0.00 0.00 0.00; H 0.88 -2.34 1.02; H -2.34 0.88 1.02; Si 2.11 -0.78 -1.57; Si -0.78 2.11 -1.57; Si 1.20 -2.65 -0.41; Si -2.65 1.20 -0.41; Si 0.63 0.63 -2.86; H 3.54 0.52 1.01; H 0.52 3.54 1.01; Si -0.63 -3.50 -1.61; Si -3.50 -0.63 -1.61; Si 3.92 0.15 -0.38; Si 0.15 3.92 -0.38; Si -2.06 -2.06 -2.85"}, "saddle of the hop in the easiest direction": {"energy_over_the_lowest_site_eV": 0.125, "nearest_neighbours_A": "2 H at 2.63, 2 Si at 2.83, 4 Si at 3.13, 1 Si at 3.34, 1 Si at 3.35", "height_over_the_clean_slab's_outermost_atom_A": -1.1, "most_displaced_atom_of_the_slab": "H, by 0.26 Å", "adatom's_Bader_charge_e": 0.31, "adatom's_Hirshfeld_moment_muB": 0.26, "cell's_moment_muB": 1.0, "highest_filled_and_lowest_empty_level_at_the_sampled_k_points_from_the_vacuum_eV": {"r²SCAN+rVV10": [-3.7, -3.47], "HSE06+D3(BJ)": [-3.63, -3.28]}, "adatom's_rough_share_of_the_motion_along_the_path": 0.93, "atoms_around_the_adatom_A": "Ga 0.00 0.00 0.00; H -1.66 1.67 1.16; H 1.67 -1.66 1.16; Si -1.99 2.00 -0.27; Si 2.00 -1.99 -0.27; Si -2.77 0.09 -1.45; Si 0.09 -2.77 -1.45; Si -0.08 2.78 -1.45; Si 2.78 -0.08 -1.45; Si -1.34 -1.35 -2.75; Si 1.35 1.35 -2.75; Si 0.00 0.00 -4.17"}, "saddle of the hop in another direction": {"energy_over_the_lowest_site_eV": 0.268, "nearest_neighbours_A": "2 H at 2.29, 2 Si at 2.85, 1 Si at 3.07", "height_over_the_clean_slab's_outermost_atom_A": 0.55, "most_displaced_atom_of_the_slab": "H, by 0.29 Å", "adatom's_Bader_charge_e": 0.28, "adatom's_Hirshfeld_moment_muB": 0.38, "cell's_moment_muB": 1.0, "highest_filled_and_lowest_empty_level_at_the_sampled_k_points_from_the_vacuum_eV": {"r²SCAN+rVV10": [-3.79, -3.51], "HSE06+D3(BJ)": [-3.75, -3.31]}, "adatom's_rough_share_of_the_motion_along_the_path": 0.85, "atoms_around_the_adatom_A": "Ga 0.00 0.00 0.00; H 1.65 1.47 -0.62; H -1.47 -1.65 -0.61; Si 1.07 1.75 -1.98; Si -1.75 -1.07 -1.98; Si 0.16 -0.16 -3.06; H -0.99 3.78 -0.54; H -3.78 0.99 -0.54; Si -0.65 3.40 -1.94; Si -3.41 0.65 -1.94"}, "other site 1": {"energy_over_the_lowest_site_eV": 0.038, "nearest_neighbours_A": "2 Si at 2.76, 4 H at 2.95, 1 Si at 3.16", "height_over_the_clean_slab's_outermost_atom_A": -0.75, "most_displaced_atom_of_the_slab": "Si, by 0.06 Å", "adatom's_Bader_charge_e": 0.47, "adatom's_Hirshfeld_moment_muB": 0.0, "atoms_around_the_adatom_A": "Ga 0.00 0.00 0.00; Si -1.43 1.44 -1.87; Si 1.44 -1.44 -1.87; H -2.86 0.12 0.71; H -0.12 2.86 0.71; H 0.13 -2.86 0.71; H 2.86 -0.12 0.71; Si 0.00 0.00 -3.16; Si -3.27 0.50 -0.68; Si 0.51 -3.27 -0.68; Si -0.50 3.27 -0.68; Si 3.27 -0.50 -0.68"}, "structure with a surface bond to H opened": {"found": "Apart from the search, by a relaxation that began with the atom inside such a bond. Here one Si–H bond has gone from 1.49 to 3.50 Å, with that H 1.58 Å from the adatom. Any other method relaxed this structure. The adatom then moved by 1.0 Å in PBEsol, so the methods' structures may differ.", "nearest_neighbours_A": "1 H at 1.58, 1 Si at 2.39", "height_over_the_clean_slab's_outermost_atom_A": 0.99, "most_displaced_atom_of_the_slab": "H, by 2.26 Å, with its neighbours 1 Ga at 1.58 Å", "adatom's_Hirshfeld_moment_muB": 0.63, "atoms_around_the_adatom_A": "Ga 0.00 0.00 0.00; H 0.96 0.87 0.90; Si 0.24 -0.11 -2.38; H 2.32 -2.19 -1.00; Si 1.95 -1.82 -2.40; H -2.85 -2.45 -0.99; Si -1.53 -1.05 -3.61; H 2.60 2.99 -0.98; Si 1.19 1.68 -3.60"}}, "in_the_other_searches": {"rev-vdW-DF2": {"lowest site": {"nearest_neighbours_A": "2 Si at 2.86, 4 H at 2.91, 1 Si at 3.34, 4 Si at 3.41", "size_of_the_adatom's_moment_muB": 0.0}, "saddle of the easiest hop": {"nearest_neighbours_A": "2 H at 2.61, 2 Si at 2.85, 2 Si at 3.15, 1 Si at 3.16, 1 Si at 3.17, 1 Si at 3.39, 1 Si at 3.40", "size_of_the_adatom's_moment_muB": 0.22}}, "PBEsol": {"lowest site": {"nearest_neighbours_A": "2 Si at 2.75, 1 H at 2.91, 3 H at 2.92, 1 Si at 3.12", "size_of_the_adatom's_moment_muB": 0.0}, "saddle of the easiest hop": {"nearest_neighbours_A": "1 Si at 2.78, 1 Si at 2.79, 2 H at 2.82, 1 Si at 2.85, 2 Si at 2.91, 1 Si at 2.98, 2 Si at 3.06", "size_of_the_adatom's_moment_muB": 0.0}}}, "clean_surface": {"band_edges_on_a_Γ_centred_2x2_mesh_from_the_vacuum_eV": {"r²SCAN+rVV10": [-5.19, -3.77], "HSE06+D3(BJ)": [-5.43, -3.59]}, "the_same_at_the_k_points_of_the_adatom's_runs,_which_can_miss_the_edges": {"r²SCAN+rVV10": [-5.24, -3.56], "HSE06+D3(BJ)": [-5.49, -3.37]}}, "free_atom": {"moment_muB": {"r²SCAN+rVV10": 1.0, "rev-vdW-DF2": 1.0, "PBEsol": 1.0, "HSE06+D3(BJ)": 1.0}}, "notes_on_the_results": {"doubts": ["The search's lowest site opens no bond of the surface's caps. A separate start, with the atom inside one of the surface's bonds to H, ended with one Si–H bond open, 0.21 eV higher in r²SCAN+rVV10. That is only a local minimum, and other such structures, which can be far lower, weren't sought.", "In r²SCAN+rVV10 the other site 1 has partly filled or nearly touching levels, so the energy and moment there may depend on the cell and the k-mesh, and no polaron was sought.", "For the lowest site, saddle of the hop in the easiest direction and saddle of the hop in another direction, the program warned in HSE06+D3(BJ) that D3's coefficients switch near this geometry, which affects the adsorption energy."]}, "run_times": ["r²SCAN+rVV10 relaxation of a clean slab (80 atoms): 49 s on 16 vCPUs (AMD EPYC).", "search for sites and paths on the learned potential PET-MAD-S v1.6.0 (81 atoms): 346 s on 8 vCPUs (AMD EPYC).", "r²SCAN+rVV10 single points that steer the search in the DFT code, 14 runs (81 atoms): 9 to 19 s each on one H100.", "search for sites and paths on the learned potential PET-MAD-S v1.6.0, corrected to the DFT points so far, 14 runs (81 atoms): 121 to 436 s each on 8 vCPUs (AMD EPYC, Intel Xeon).", "r²SCAN+rVV10 points that settle a minimum, and its search for lower states, in the DFT code, 8 runs (81 atoms): 26 to 49 s each on one H100.", "r²SCAN+rVV10 points that settle a saddle, and its search for lower states, in the DFT code, 6 runs (81 atoms): 38 to 171 s each on one H100.", "search for sites between the caps, on the learned potential PET-MAD-S v1.6.0 (81 atoms): 62 s on 16 vCPUs (Intel Xeon).", "search for sites between the caps, on the learned potential PET-OMat-S v1.0.0 (81 atoms): 44 s on 16 vCPUs (AMD EPYC).", "r²SCAN+rVV10 single point of a clean slab, with the search for lower states, in the DFT code (80 atoms): 44 s on 16 vCPUs (AMD EPYC).", "r²SCAN+rVV10 states of a free atom in the DFT code (1 atoms): 92 s on 8 vCPUs (AMD EPYC).", "r²SCAN+rVV10 single point of a clean slab, for its band edges, in the DFT code (80 atoms): 6 s on one H200.", "rev-vdW-DF2 relaxation of a clean slab, 2 runs (80 atoms): 25 to 51 s each on 16 vCPUs (AMD EPYC).", "rev-vdW-DF2 points that settle a minimum, and its search for lower states, in the DFT code, 3 runs (81 atoms): 30 to 69 s each on one H100.", "PBEsol relaxation of a clean slab, 2 runs (80 atoms): 16 to 35 s each on 16 vCPUs (AMD EPYC).", "PBEsol points that settle a minimum, and its search for lower states, in the DFT code, 3 runs (81 atoms): 30 to 56 s each on one H100.", "r²SCAN+rVV10 single points for the adatom's vibrations in the DFT code, 3 runs (81 atoms): 18 to 26 s each on one H100.", "rev-vdW-DF2 single point of a clean slab, with the search for lower states, in the DFT code (80 atoms): 38 s on 16 vCPUs (AMD EPYC).", "rev-vdW-DF2 states of a free atom in the DFT code (1 atoms): 200 s on 8 vCPUs (AMD EPYC).", "rev-vdW-DF2 points that settle a saddle, and its search for lower states, in the DFT code, 4 runs (81 atoms): 28 to 32 s each on one H100.", "rev-vdW-DF2 single points that steer the search in the DFT code, 8 runs (81 atoms): 10 to 19 s each on one H100.", "PBEsol single point of a clean slab, with the search for lower states, in the DFT code (80 atoms): 31 s on 16 vCPUs (AMD EPYC).", "PBEsol states of a free atom in the DFT code (1 atoms): 43 s on 8 vCPUs (AMD EPYC).", "PBEsol points that settle a saddle, and its search for lower states, in the DFT code, 4 runs (81 atoms): 38 to 88 s each on one H100.", "PBEsol single points that steer the search in the DFT code, 6 runs (81 atoms): 10 to 14 s each on one H100.", "HSE06+D3(BJ) single point of a clean slab, with the search for lower states, in the DFT code (80 atoms): 23 s on one H200.", "HSE06+D3(BJ) states of a free atom in the DFT code (1 atoms): 113 s on 8 vCPUs (AMD EPYC).", "HSE06+D3(BJ) single point of a clean slab, for its band edges, in the DFT code (80 atoms): 9 s on one H200.", "HSE06+D3(BJ) single points, with the search for lower states, in the DFT code (81 atoms): 66 s on one H100."]}